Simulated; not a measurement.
{"property": "XPS core-level shifts at a defect", "host": "zinc-blende GaAs", "formula": "GaAs", "space_group": "F-43m", "defect": "Ga on a site of As next to Ga on a site of As", "symbol": "Ga_As–Ga_As(-2)", "charge": -2, "series": ["Core-level shifts of the host's atoms around native defects in zinc-blende GaAs"], "method": "Every value is calculated by DFT, and not measured, in the plane-wave PAW program VASP 6.6.1. The cell has 216 sites, on a lattice from r²SCAN in our DFT code, with one mean-value k-point, a cutoff of 410 eV, a finer grid for the density than usual and the PAW files As_GW and Ga_GW. The Ga that gets a hole has Ga_d_GW instead, whose d shell is in the valence, both with the hole and without, but not in the relaxation or the table of atoms. The start is the lowest state of this charge in an earlier search of many sites, shapes and spins, in r²SCAN and HSE06. Its relaxation is in the meta-GGA r²SCAN, as a closed shell. That state's bonds, charges and core levels are used to choose at most three atoms, within 5.5 Å of the defect. On that structure, r²SCAN, the screened hybrid HSE06 and the GGA PBEsol give each one's binding energy as the difference of two total energies (ΔSCF), without and with a whole core hole. Its electron leaves the cell, the valence electrons relax, and the atoms and the other core electrons are held. The hole has no spin, and there is no spin–orbit coupling. Such an energy holds a constant of the PAW file, so only its shift is given, from a reference in the same supercell. Our own code aligns each cell with the perfect one by its far atoms' core levels, and takes out the potential of a charged defect's images, as Kumagai and Oba's point charges (Phys. Rev. B 89, 195205) in the crystal's calculated static permittivity. Bader charges are from critic2, with the smooth valence density summed in the whole density's basins, so they can differ from all-electron ones. The warm-ups start from neutral atoms' density, which in a charged cell draws a harmless warning from VASP's mixer (BRMIX).", "definitions": "A positive shift is to a higher binding energy. It's that between two peaks of one sample, with one Fermi level, in the limit of few defects. A defect that moves the Fermi level also moves all the peaks together, which isn't counted. A charged defect's own potential is counted, with no screening by free carriers or by a nearby defect of the other sign. The initial-state part is from the Kohn–Sham core level in the ground state, and the screening part is the rest, which is negative where the electrons screen the hole better than at the reference. The final state is the one that an SCF with a closed shell reached, and there are no satellites, widths or intensities. Few atoms lie beside a dilute defect, so a shift doesn't show that its peak could be seen. A small v is a vacancy.", "lab_check": "This method missed its lab check, whose mark was a mean miss of 25%. On 36 shifts of a host's atom with one or two known bonds changed, r²SCAN's mean miss was 0.63 eV, or 56% of the measured shifts' mean size (59% in HSE06 and 52% in PBEsol). Of the 34 that were measured at 0.3 eV or more, it gave 33 the right sign and 1 almost no shift, but it gave the smaller shift of Si–H in silicon the wrong sign. All are lines of O, C, Si, Ge or As, so no metal's line was checked, and none was measured at a lone defect in a bulk crystal. They are of the same bond at a surface, at an interface or in a film, where its strain, screening and charge differ. Our shift was too large in 13 of the 14 where our defect was charged (mostly O–H), and too small in 15 of the 22 where it was neutral. On 6 shifts between two forms of a guest, mostly in heavily doped or implanted samples, r²SCAN's mean miss was 2.55 eV (89%), with every sign right. Most of that miss is from two shifts in SiO₂ between forms of opposite charge, which it made about 2.5 times too large.", "known_error": "In our tests in r²SCAN, a cell about twice as large moved 35 shifts at 16 charged defects by a mean 0.02 eV (1.5% of their mean size) and at most 0.08, and 12 shifts at 6 neutral ones by a mean 0.04 eV (6%) and at most 0.15, at a deep defect in silicon. A cutoff of 600 eV with harder PAW files for the light elements moved 20 shifts by a mean 0.01 eV (0.7%). Like atoms' core levels in the perfect cells differ by up to 0.04 eV, and mostly by under 0.01, so a shift of under 0.1 eV means little. Searching 61 defects again, with three times the random moves, found a lower state at 7 of their 183 stable charges (4%).", "notes": ["With one k-point, atoms that should be alike beside a deep defect in silicon can differ in their places and shifts, and the most shifted of them is the one given. This host's narrow gap probably gives it the same error.", "This PAW file for As freezes the shallow 3d shell that holds the hole, which can put its shifts off, above all beside O or F. "], "lines": [{"line": "Ga 2p", "atom": "Ga1", "which": "part of the defect itself, on no site of Ga's own or sharing one", "neighbours_in_r²SCAN": "4 Ga at 2.37 to 2.50 Å", "Bader_charge_in_r²SCAN_e": -0.03, "against": "the line of Ga in the perfect crystal", "note": "With the hole the far atoms feel only part of the charge that they do of a hole in the perfect crystal (72% in r²SCAN, 72% in HSE06 and 50% in PBEsol). So some charge may have fallen towards that hole, or another final state may lie close by, and this shift is less sure.", "shift_eV": {"r²SCAN": -1.66, "HSE06": -1.65, "PBEsol": -1.48}, "agreement_between_methods": "The three methods agree on the sign. They span 0.18 eV, or 11% of their mean size.", "parts_in_r²SCAN_eV": {"initial_state": -1.25, "screening": -0.41}, "alignment_and_images_included_in_r²SCAN_eV": -0.34, "reference_sites_in_r²SCAN": [{"neighbours": "4 As at 2.45 Å", "Bader_charge_e": 0.67}]}, {"line": "As 3d", "atom": "As11", "which": "of the As at and around the defect, the one with the largest initial-state shift, which is on or near a site of its own, 3.9 Å from the nearest part of the defect", "neighbours_in_r²SCAN": "4 Ga at 2.40 to 2.46 Å", "Bader_charge_in_r²SCAN_e": -0.68, "against": "the line of As in the perfect crystal", "shift_eV": {"r²SCAN": -0.71, "HSE06": -0.73, "PBEsol": -0.66}, "agreement_between_methods": "The three methods agree on the sign. They span 0.07 eV, or 10% of their mean size.", "parts_in_r²SCAN_eV": {"initial_state": -0.69, "screening": -0.02}, "alignment_and_images_included_in_r²SCAN_eV": -0.33, "reference_sites_in_r²SCAN": [{"neighbours": "4 Ga at 2.45 Å", "Bader_charge_e": -0.67}]}], "structure_in_r²SCAN": {"shape": "One Ga lies on a 4-fold site of As, with 4 Ga at 2.37 to 2.50 Å. One Ga lies on a 4-fold site of As, with 4 Ga at 2.37 to 2.50 Å. Those two atoms are 3.57 Å apart.", "largest_force_eV_per_Å": 0.03, "triplet_above_the_closed_shell_at_this_structure_and_k_point_eV": 0.77, "primitive_cell_Å": ["2.8340 -2.8341 0.0000", "-2.8340 0.0000 -2.8340", "2.8340 2.8341 0.0000"], "supercell_matrix": [[3, 6, 3], [3, 0, 3], [3, 0, -3]], "nearest_image_Å": 17}, "run_times": ["r²SCAN relaxation in VASP, with core levels and a triplet's single point (216 atoms): 3,039 s on 16 vCPUs (AMD EPYC).", "r²SCAN relaxation of the perfect cell in VASP, with core levels (216 atoms): 655 s on 16 vCPUs (AMD EPYC).", "r²SCAN single point in VASP, and its Bader charges in critic2, 2 runs (216 atoms): 976 to 1,027 s each on 16 vCPUs (AMD EPYC, Intel Xeon).", "r²SCAN single points without a core hole and with each, in VASP, from a semilocal warm-up, 4 runs (216 atoms): 730 to 1,392 s each on 16 vCPUs (AMD EPYC, Intel Xeon).", "HSE06 single point without a core hole, in VASP, from a semilocal warm-up, 4 runs (216 atoms): 1,531 to 2,547 s each on 16 vCPUs (AMD EPYC, Intel Xeon).", "HSE06 single point with a core hole, in VASP, from a semilocal warm-up, 4 runs (216 atoms): 1,613 to 3,258 s each on 16 vCPUs (AMD EPYC, Intel Xeon).", "PBEsol single points without a core hole and with each, in VASP, from a semilocal warm-up, 4 runs (216 atoms): 422 to 630 s each on 16 vCPUs (AMD EPYC, Intel Xeon).", "PBEsol single point without a core hole, in VASP, from a semilocal warm-up (216 atoms): 140 s on 16 vCPUs (Intel Xeon)."]}